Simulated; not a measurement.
{"series": "Pd on Sb's site in different crystals", "what_changes": "the host, in order of its band gap", "about": "These values are gathered from the members' own records, and the series may have further members that aren't given here. A pair of members is compared in the methods that have both. The methods disagree on it if two put it in opposite orders, each by more than any stated margin, and it's otherwise too close to tell if one is within that margin. Signs are counted likewise. A percentage is null where the mean size is within the margin. Agreement between methods doesn't show that they're right.", "quantities": [{"quantity": "the donor level, at which it stops being positive, in eV below the conduction-band bottom", "methods_and_checks": ["Each member is one guest atom in a supercell at one k-point, corrected for the cell's size, and usually by a larger cell in r²SCAN, which in narrow gaps has four. With VASP its structures were searched for in PBEsol and relaxed in r²SCAN, with rVV10 where that is named. The hybrids HSE06 and DD-RSH-CAM, in our DFT code, start mainly from those and from each other's, and r²SCAN's levels are set against HSE06's band edges, so the three aren't independent. Spin–orbit coupling is left out. Where an element has several sites, members may be on different ones. A value that isn't settled is left out, and the members' own records have further doubts. On 104 measured levels r²SCAN was 14% of the gap off on average, which passed our mark. It missed on 3d metals on a site and in Ge. On 105 measured levels HSE06 was 13% of the gap off on average, which passed our mark. It missed on 3d metals on a site, on interstitials and in Ge. On 98 measured levels DD-RSH-CAM was 16% of the gap off on average, which passed our mark. It missed on 3d metals on a site, on interstitials, in Ge, on single acceptors, on interstitial hydrogen and on 3d metals. The tests of the method as it's run here weren't blind: the calculation, and our rules for which values count, were refined after results on those cases had been seen, though nothing was fitted to them. In earlier blind tests against measurement, all three passed our mark on hydrogen and missed it on single donors, and r²SCAN passed it on 3d metals and missed it on single acceptors. A level in the gap is never negative, so the tally of signs says nothing here."], "members": [{"member": "Sb2Te3 (R-3m)", "note": "None is counted, though there may be one, in each method."}, {"member": "BiSbTe3 (P2/m)", "note": "None was found in r²SCAN+rVV10. None is counted, though there may be one, in DD-RSH-CAM. It isn't settled in HSE06."}, {"member": "Sb2Se3 (Pnma)", "r²SCAN+rVV10": 1.09, "HSE06": 1.24, "DD-RSH-CAM": 1.24}, {"member": "Sb2S3 (Pnma)", "r²SCAN+rVV10": 1.46, "HSE06": 1.62, "DD-RSH-CAM": 1.66}], "agreement": {"margin": 0.05, "all methods": {"on_each_member's_sign": {"agree": 2, "disagree": 0}, "on_each_pair's_order": {"agree": 1, "disagree": 0}}, "HSE06 against r²SCAN+rVV10": {"on_each_member's_sign": {"agree": 2, "disagree": 0}, "on_each_pair's_order": {"agree": 1, "disagree": 0}, "mean_difference": 0.155, "mean_absolute_difference_as_percent_of_the_mean_size": 12.2, "mean_absolute_difference_in_changes_between_members_as_percent_of_their_mean_size": 2.7}, "DD-RSH-CAM against r²SCAN+rVV10": {"on_each_member's_sign": {"agree": 2, "disagree": 0}, "on_each_pair's_order": {"agree": 1, "disagree": 0}, "mean_difference": 0.175, "mean_absolute_difference_as_percent_of_the_mean_size": 13.7, "mean_absolute_difference_in_changes_between_members_as_percent_of_their_mean_size": 13.5}}}, {"quantity": "formation energy from the elements at 0 K, with the Fermi level in mid-gap, in eV", "methods_and_checks": ["The guest comes from its element at 0 K, and any atom that it replaces returns to its own, so no compound limits their chemical potentials. The Fermi level is in the middle of HSE06's gap, and each method has its own lowest charge there. The elements have r²SCAN's structures and magnetic orders in each method, but for weak moments and moves worth under 0.05 eV, and any change that r²SCAN found in a larger supercell is added in each. Unless it's noted otherwise, the r²SCAN and rev-vdW-DF2 values are VASP's, shifted by our DFT code's difference from it on single points in r²SCAN. The HSE06 value comes from the same code and supercells as its levels, with no dispersion forces. The rev-vdW-DF2 value comes from single points in VASP on r²SCAN's structures and spins, at each charge within 0.5 eV of the lowest in r²SCAN. HSE06's and rev-vdW-DF2's formation energies haven't been checked against measurements."], "members": [{"member": "Sb2Te3 (R-3m)", "r²SCAN+rVV10": 0.13, "rev-vdW-DF2": 0.15}, {"member": "BiSbTe3 (P2/m)", "r²SCAN+rVV10": 0.39, "rev-vdW-DF2": 0.42}, {"member": "Sb2Se3 (Pnma)", "note": "The charge in mid-gap is −1 in r²SCAN+rVV10, −1 in HSE06, 0 in rev-vdW-DF2. HSE06's value rests on elemental Pd, and a hybrid is poorly suited to a metal with partly filled d bands.", "r²SCAN+rVV10": 0.83, "HSE06": 0.34, "rev-vdW-DF2": 0.96}, {"member": "Sb2S3 (Pnma)", "note": "HSE06's value rests on elemental Pd, and a hybrid is poorly suited to a metal with partly filled d bands.", "r²SCAN+rVV10": 0.82, "HSE06": 0.34, "rev-vdW-DF2": 0.99}], "agreement": {"margin": 0.1, "all methods": {"on_each_member's_sign": {"agree": 4, "disagree": 0}, "on_each_pair's_order": {"agree": 5, "disagree": 0, "too_close_to_tell": 1}}, "rev-vdW-DF2 against r²SCAN+rVV10": {"on_each_member's_sign": {"agree": 4, "disagree": 0}, "on_each_pair's_order": {"agree": 5, "disagree": 0, "too_close_to_tell": 1}, "mean_difference": 0.0875, "mean_absolute_difference_as_percent_of_the_mean_size": 16.1, "mean_absolute_difference_in_changes_between_members_as_percent_of_their_mean_size": 21.7}, "HSE06 against r²SCAN+rVV10": {"on_each_member's_sign": {"agree": 2, "disagree": 0}, "on_each_pair's_order": {"agree": 0, "disagree": 0, "too_close_to_tell": 1}, "mean_difference": -0.485, "mean_absolute_difference_as_percent_of_the_mean_size": 58.8, "mean_absolute_difference_in_changes_between_members_as_percent_of_their_mean_size": null}}}, {"quantity": "the acceptor level, at which it turns negative, in eV above the valence-band top", "methods_and_checks": ["Each member is one guest atom in a supercell at one k-point, corrected for the cell's size, and usually by a larger cell in r²SCAN, which in narrow gaps has four. With VASP its structures were searched for in PBEsol and relaxed in r²SCAN, with rVV10 where that is named. The hybrids HSE06 and DD-RSH-CAM, in our DFT code, start mainly from those and from each other's, and r²SCAN's levels are set against HSE06's band edges, so the three aren't independent. Spin–orbit coupling is left out. Where an element has several sites, members may be on different ones. A value that isn't settled is left out, and the members' own records have further doubts. On 104 measured levels r²SCAN was 14% of the gap off on average, which passed our mark. It missed on 3d metals on a site and in Ge. On 105 measured levels HSE06 was 13% of the gap off on average, which passed our mark. It missed on 3d metals on a site, on interstitials and in Ge. On 98 measured levels DD-RSH-CAM was 16% of the gap off on average, which passed our mark. It missed on 3d metals on a site, on interstitials, in Ge, on single acceptors, on interstitial hydrogen and on 3d metals. The tests of the method as it's run here weren't blind: the calculation, and our rules for which values count, were refined after results on those cases had been seen, though nothing was fitted to them. In earlier blind tests against measurement, all three passed our mark on hydrogen and missed it on single donors, and r²SCAN passed it on 3d metals and missed it on single acceptors. A level in the gap is never negative, so the tally of signs says nothing here."], "members": [{"member": "BiSbTe3 (P2/m)", "note": "A hydrogen-like model gives it in DD-RSH-CAM. It is probably shallower than is given in r²SCAN+rVV10. It isn't settled in HSE06.", "r²SCAN+rVV10": 0.03, "DD-RSH-CAM": 0.0}, {"member": "Sb2Se3 (Pnma)", "r²SCAN+rVV10": 0.7, "HSE06": 0.57, "DD-RSH-CAM": 0.5}, {"member": "Sb2S3 (Pnma)", "r²SCAN+rVV10": 0.8, "HSE06": 0.61, "DD-RSH-CAM": 0.56}], "agreement": {"margin": 0.05, "all methods": {"on_each_member's_sign": {"agree": 2, "disagree": 0, "too_close_to_tell": 1}, "on_each_pair's_order": {"agree": 2, "disagree": 0, "too_close_to_tell": 1}}, "DD-RSH-CAM against r²SCAN+rVV10": {"on_each_member's_sign": {"agree": 2, "disagree": 0, "too_close_to_tell": 1}, "on_each_pair's_order": {"agree": 3, "disagree": 0}, "mean_difference": -0.157, "mean_absolute_difference_as_percent_of_the_mean_size": 30.7, "mean_absolute_difference_in_changes_between_members_as_percent_of_their_mean_size": 27.3}, "HSE06 against r²SCAN+rVV10": {"on_each_member's_sign": {"agree": 2, "disagree": 0}, "on_each_pair's_order": {"agree": 0, "disagree": 0, "too_close_to_tell": 1}, "mean_difference": -0.16, "mean_absolute_difference_as_percent_of_the_mean_size": 21.3, "mean_absolute_difference_in_changes_between_members_as_percent_of_their_mean_size": 60.0}}}]}